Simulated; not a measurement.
{"formula": "CsFeBP2O8(OH)", "space_group": "P2_1/c", "property": "band gap", "method": {"name": "HSE06, without phonons or spin–orbit coupling", "program": "dft", "known_error": "In our tests on 44 magnetic insulators of 3d metals, HSE06 missed the measured gap, mostly an edge of absorption, by 0.7 eV on average, and was usually too wide."}, "notes": ["Excitations within a partly filled d shell can absorb light far below this gap.", "Coordinates of k are in the reciprocal axes of the conventional cell.", "The remaining notes are on the crystal's structure and ground state.", "r²SCAN+U can choose the wrong magnetic order, or give one to a crystal that really has none."], "structure": {"cell": {"a": 9.436, "b": 8.641, "c": 9.825, "beta": 103.13}, "sites": [["Cs", "4e", 0.1938, 0.1108, 0.0559], ["Fe", "4e", 0.204, 0.6562, 0.9307], ["H", "4e", 0.4043, 0.0646, 0.511], ["B", "4e", 0.3409, 0.0433, 0.6974], ["P", "4e", 0.0746, 0.569, 0.203], ["P", "4e", 0.4185, 0.7321, 0.7174], ["O", "4e", 0.0717, 0.5099, 0.8105], ["O", "4e", 0.0843, 0.6641, 0.0748], ["O", "4e", 0.1012, 0.665, 0.3374], ["O", "4e", 0.1964, 0.0592, 0.7263], ["O", "4e", 0.3183, 0.0378, 0.543], ["O", "4e", 0.3445, 0.6317, 0.8077], ["O", "4e", 0.3543, 0.7154, 0.5621], ["O", "4e", 0.4177, 0.1849, 0.7528], ["O", "4e", 0.4211, 0.5945, 0.263]], "relaxed_in": "r²SCAN+U (U = 2.5 eV on Fe)", "starting_structure": "a measured one from the Crystallography Open Database"}, "values": {"band_gap_eV": 4.17, "gap_type": "direct", "valence_top_at": "zone-boundary point k = (0, 0.5, 0)", "conduction_bottom_at": "zone-boundary point k = (0, 0.5, 0)", "least_direct_gap_eV": 4.17, "sizes_of_the_largest_moments_within_atomic_spheres_μB": {"Fe": 4.07}}, "ground_state": {"method": "r²SCAN+U", "program": "dft", "energy_above_hull_meV_per_atom": 0, "band_gap_eV": 3.03, "magnetic_order": "antiferromagnetic"}, "notes_on_the_results": {"notes": ["The conduction bands are as low at the zone-boundary point k = (0, 0, 0.5), to within 0.01 eV."]}, "run_times": {"this_property": ["HSE06 single point with band energies (60 atoms, 8 k-points, bands at 6 k-points, spin-polarised): 83 s on 32 vCPUs (AMD EPYC)."]}}